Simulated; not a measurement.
{"formula": "BaWF6", "space_group": "C2/m", "property": "relaxed structure and formation energy", "method": {"name": "r²SCAN+U (U = 3 eV on W)", "program": "dft", "known_error": "On oxides and halides with a U in our tests, it missed measured formation enthalpies by 0.03 eV per atom and volumes by 1% on average. Its competing phases and elements may have used any of our builds. Put on one zero, their energies agreed within 0.13 meV per atom in nine of ten, but about one magnetic run in fifty ended in another state."}, "notes": ["A learned potential took the relaxation's first steps, and DFT finished it. No distortion of lower symmetry was looked for, except any that an order of spins or orbitals brings, so the crystal may be unstable against one.", "The values with spin–orbit coupling rest on a further run, with no atom moved and the spins started along c. All the others leave it out.", "The hull is built from a list of measured and predicted phases of these elements, in the same method. Most of those were relaxed by a learned potential and then loosely by DFT, which in a few left the potential's cell as it was.", "The energies of the metals with a U, and of O₂, F₂ and Cl₂, each have a shift that is fitted to measured formation enthalpies.", "In our tests on fluorides of Cr and Co, the method favoured the metal's higher valence by about 0.2 eV per metal atom, which bears on the energy above the hull.", "A label such as F1 counts that element's sites, in the structure's order.", "The formation energy is relative to bcc Ba, W's fitted energy and F₂'s fitted energy.", "The formation energy isn't corrected for spin–orbit coupling.", "The gap in r²SCAN+U may be too narrow, but a U on Mo or W can also open a gap in a crystal that is really a metal.", "The magnetic orders were compared without spin–orbit coupling, which is strong on W, and can change which is lowest.", "r²SCAN+U can choose the wrong magnetic order, or give one to a crystal that really has none.", "With a U, an order of the d orbitals can distort a crystal far more than it really does."], "caution": "Some of these results are doubtful; see the notes after them.", "values": {"formation_energy_eV_per_atom": -3.339, "energy_above_hull_meV_per_atom": 0, "band_gap_eV": 2.44, "gap_is_direct": false, "least_direct_gap_eV": 2.49, "density_g_per_cm3": 5.98, "volume_Å3_per_atom": 15.1, "magnetic_order": "ferromagnetic", "kind_of_order_is_decided_in_this_method": false, "net_moment_μB_per_formula_unit": 2.0, "band_gap_with_spin_orbit_eV": 2.45, "dimensions_of_bonding": 3, "is_polar": false, "nearest_neighbours_Å": {"W–F": 1.95, "Ba–F": 2.74}, "neighbours": {"Ba": "12 F at 2.74 to 2.97 Å", "W": "6 F (4 at 1.95 and 2 at 2.03 Å) [WF₆ octahedron, angles 82 to 98°]", "F1": "1 W at 2.03 Å and 2 Ba at 2.74 and 2.80 Å", "F2": "1 W at 1.95 Å and 2 Ba at 2.82 and 2.97 Å"}, "shortest_distances_of_other_pairs_Å": {"Ba–W": 3.74}, "lowest_mixture_of_other_formulas": [{"formula": "BaWF7", "space_group": "P2_1/m", "share_of_atoms": 0.9, "formation_energy_eV_per_atom": -3.323, "structure_is_by_analogy": true}, {"formula": "BaF2", "space_group": "Fm-3m", "share_of_atoms": 0.075, "formation_energy_eV_per_atom": -4.197, "structure_is_from": "the Materials Project"}, {"formula": "W", "share_of_atoms": 0.025}], "energy_above_that_mixture_meV_per_atom": -34}, "structure": {"cell": {"a": 6.744, "b": 7.621, "c": 4.789, "beta": 101.02}, "sites": [["Ba", "2a", 0, 0, 0], ["W", "2d", 0, 0.5, 0.5], ["F", "4i", 0.2111, 0, 0.5643], ["F", "8j", 0.1077, 0.3231, 0.7836]], "relaxed_in": "r²SCAN+U (U = 3 eV on W)", "before_relaxation": {"source": "a calculated one, made by putting other elements into a structure from the Materials Project or the Crystallography Open Database and relaxing it with the learned potential PET-OMat", "space_group": "R-3m", "cell": {"a": 7.696, "c": 7.567}, "sites": [["Ba", "3a", 0, 0, 0], ["W", "3b", 0, 0, 0.5], ["F", "18h", 0.1179, 0.8821, 0.6679]]}}, "notes_on_the_results": {"notes": ["Another state ties with parallel spins, which are shown by convention.", "The lowest orders that were compared lie within 1 meV per magnetic atom of each other, so in this method the crystal would order only below about 10 K, if at all, unless other pairs of spins couple more strongly.", "The crystal's relaxation began in space group R-3m with 8 atoms in the primitive cell, and didn't keep that symmetry.", "Through its 12 F, Ba shares faces with 2 W, edges with 6 Ba, and corners with 6 W. Through its 6 F, W shares faces with 2 Ba, and corners with 6 Ba.", "Learned potentials relaxed some other structures of this formula and put them higher, and DFT didn't calculate them, so one may still be lower.", "The lowest calculated mixture of competing phases rests on the fitted energy of W, with which that metal's compounds are usually off by 0.1 eV for each of its atoms, and seldom by over 0.3. Alloys and other metal-rich compounds of W are left out in r²SCAN+U, and one of them might lower the mixture.", "The magnetic order is undecided, since the lowest states are too close to rank with confidence.", "The gap depends on the order: in r²SCAN+U and on the same k-points, another state, with opposed spins and no net moment, has a gap that is 0.05 eV wider.", "Occupations of the d shells' natural orbitals, out of 1 for each spin, with U = 3 eV on W: W, majority 0.98 × 2, 0.29, 0.26, 0.20 and minority 0.26, 0.25, 0.17, 0.13 × 2.", "The electrons with a U may settle in several states, and this is the lowest that a search found in this cell. The orbitals with a U have less symmetry than the starting structure, and the atoms were free to follow.", "The band gap is indirect, from Γ to the zone-boundary point k = (0.5, 0.5, −0.5). Both edges of the gap belong to the majority spin. The least direct gap within one spin lies at Γ. Here k is in the reciprocal axes of the conventional cell."]}, "run_times": {"relaxation_and_ground_state": ["r²SCAN+U single point (8 atoms, 108 k-points, spin-polarised): 10 s on 4 vCPUs (AMD EPYC).", "r²SCAN+U search for the lowest filling of the orbitals, 3 runs (8 atoms, 3×3×3 k-mesh, spin-polarised, light settings): 7 to 52 s each on 4 vCPUs (AMD EPYC), summing to 84 s.", "r²SCAN+U single point, 19 runs: from 6 s (8 atoms, 75 k-points, light settings) to 19 s (8 atoms, 108 k-points, spin-polarised) on 4 vCPUs (AMD EPYC), summing to 3.5 min.", "r²SCAN+U single point, 4 runs (spin-polarised): from 8 s (16 atoms, 40 k-points, light settings) to 15 s (32 atoms, 32 k-points, light settings) on 16 vCPUs (AMD EPYC), summing to 45 s.", "r²SCAN+U relaxation (8 atoms, 108 k-points, spin-polarised, 9 steps): 33 s on 4 vCPUs (AMD EPYC).", "r²SCAN+U relaxation, 4 runs (8 atoms, spin-polarised): from 9 s (81 k-points, 4 steps) to 13 s (75 k-points, 11 steps) on 16 vCPUs (AMD EPYC), summing to 45 s.", "r²SCAN+U single point with band energies, 2 runs (8 atoms, 360 k-points, spin-polarised): 13 s (bands at 40 k-points) and 16 s (bands at 146 k-points) on 16 vCPUs (AMD EPYC).", "r²SCAN+U single point with band energies (8 atoms, 48 k-points, bands at 14 k-points, spin-polarised): 10 s on 4 vCPUs (AMD EPYC).", "r²SCAN+U+SOC single point with band energies (8 atoms, 48 k-points, bands at 14 k-points): 64 s on 4 vCPUs (AMD EPYC).", "Together these used 59 vCPU-minutes."]}}